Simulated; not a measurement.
{"formula": "Fe2RhPt4Cu", "space_group": "P4mm", "property": "electric field gradients and quadrupole couplings", "method": {"name": "r²SCAN", "program": "dft", "known_error": "These runs use the DFT code's usual PAW data, as the ground state did."}, "notes": ["The gradients are for atoms at rest. Vzz is the tensor's principal value of largest size. A coupling is the size of eQVzz/h, for the isotope's tabulated quadrupole moment Q (Stone, IAEA, INDC(NDS)-0833, 2021). A site's number counts its element's sites in the structure's order.", "Spin–orbit coupling is left out, which can move the gradients at and beside Pt. In our tests it moved some heavy elements' by next to nothing, and Bi's in Bi₂Se₃ by over half.", "The gradients are those of the magnetic state, whose order, uneven filling of the orbitals or slight distortion can give a site a gradient or an asymmetry that the structure's symmetry forbids. Where it makes a site's atoms differ, the largest is given. An NQR line leaves out the hyperfine field of that order, which would split it.", "The remaining notes are on the crystal's structure and ground state.", "r²SCAN puts the magnetic metals Cr, Fe and Co too low in energy beside many of their compounds, so one that has been made can seem unstable, most of all where that element is among its competing phases.", "The magnetic orders were compared without spin–orbit coupling, which is strong on Rh, and can change which is lowest.", "r²SCAN can give a metal moments that are too large, or that the real one lacks, and can choose the wrong order."], "values": {"sites": {"Fe1": {"Vzz_1e21_V_per_m2": 2.11, "asymmetry": 0.0}, "Fe2": {"Vzz_1e21_V_per_m2": 2.27, "asymmetry": 0.0}, "Rh": {"Vzz_1e21_V_per_m2": -3.75, "asymmetry": 0.0}, "Pt1": {"Vzz_1e21_V_per_m2": 7.16, "asymmetry": 0.0, "Vzz_axis": "along c"}, "Pt2": {"Vzz_1e21_V_per_m2": 3.06, "asymmetry": 0.0, "Vzz_axis": "along c"}, "Pt3": {"Vzz_1e21_V_per_m2": 3.76, "asymmetry": 0.0, "Vzz_axis": "along c"}, "Pt4": {"Vzz_1e21_V_per_m2": 13.5, "asymmetry": 0.0, "Vzz_axis": "along c"}, "Cu": {"Vzz_1e21_V_per_m2": -0.34, "asymmetry": 0.0, "isotope": "63Cu", "quadrupole_coupling_size_MHz": 1.79, "highest_NQR_line_MHz": 0.894}}}, "structure": {"cell": {"a": 2.734, "c": 14.985}, "sites": [["Fe", "1a", 0, 0, 0], ["Fe", "1a", 0, 0, 0.249], ["Rh", "1a", 0, 0, 0.5067], ["Pt", "1b", 0.5, 0.5, 0.1246], ["Pt", "1b", 0.5, 0.5, 0.3722], ["Pt", "1b", 0.5, 0.5, 0.6357], ["Pt", "1b", 0.5, 0.5, 0.8788], ["Cu", "1a", 0, 0, 0.7563]], "relaxed_in": "r²SCAN", "starting_structure": "a calculated one, made by putting other elements into a structure from the Materials Project or the Crystallography Open Database and relaxing it with the learned potential PET-OMat"}, "ground_state": {"method": "r²SCAN", "program": "dft", "energy_above_hull_meV_per_atom": 67, "magnetic_order": "ferromagnetic"}, "notes_on_the_results": {"notes": ["By Löwdin's projections in the DFT code, Pt1's d orbitals hold 9.06 electrons, and dxy + dx²−y² − (dxz + dyz)/2 − dz² is −0.06, with z along the axis of Vzz; Pt3's d orbitals hold 9.00 electrons, and dxy + dx²−y² − (dxz + dyz)/2 − dz² is −0.07, with z along the axis of Vzz; Pt4's d orbitals hold 9.10 electrons, and dxy + dx²−y² − (dxz + dyz)/2 − dz² is −0.07, with z along the axis of Vzz. These counts move charge from anions to cations, so they compare only between sites with like neighbours, and to about 0.03 electron. A positive imbalance makes Vzz more positive, but uneven p orbitals, which aren't counted, often outweigh it.", "The gradient at Pt1, Pt2, Pt3 and Pt4 is what is left of large parts that cancel.", "At Fe1, Fe2, Rh and Cu, a coarser mesh of k-points may change the gradient by up to a quarter, or by 0.04 × 10²¹ V/m² where it is small.", "We haven't compared a gradient at Pt1, Pt2, Pt3 and Pt4 with measurement, so the known error doesn't cover it."]}, "run_times": {"this_property": ["r²SCAN single point with electric field gradients (8 atoms, 3,528 k-points, spin-polarised): 2.7 min on 16 vCPUs (Intel Xeon).", "r²SCAN single point with electric field gradients on a coarser k-mesh as a check (8 atoms, 1,734 k-points, spin-polarised): 3.5 min on 4 vCPUs (Intel Xeon).", "r²SCAN single point (8 atoms, 784 k-points, spin-polarised): 2.1 min on 4 vCPUs (AMD EPYC).", "Together these used 65 vCPU-minutes."]}}